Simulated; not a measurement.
{"formula": "BaPr2PdO5", "space_group": "P4/mbm", "property": "band gap", "method": {"name": "HSE06, without phonons or spin–orbit coupling", "program": "our DFT code", "known_error": "We have no test on such crystals, and in our tests on nine compounds of Pd, Pt or Ir without moments, none an oxide, fluoride or chloride, HSE06 missed the measured gap by 0.3 eV on average, either way."}, "notes": ["If this gap lies between the filled and the empty d levels of Pd, excitations within that shell can absorb light far below it.", "HSE06's band edges were sought on its k-mesh, at points where the ground state's bands lie at or near their edges, and where its own levels pointed to a narrower gap. So a place that symmetry doesn't fix is usually taken from those bands, and is only rough.", "Real 4f levels can lie within the gap, and absorb light below it.", "Coordinates of k are in the reciprocal axes of the conventional cell.", "The remaining notes are on the crystal's structure and ground state.", "Pr is calculated as trivalent, with its 4f electrons held in the core, so their moment and levels are left out. Its PAW file is pslibrary's, regenerated with an added f projector that was set by agreement with VASP.", "Pr's filled 4f level can really lie above the anions' bands, and narrow the gap greatly. Pr₂O₃'s measured optical gap is 3.9 eV (quoted by Boust et al., arXiv:2110.00400), while in our test HSE06 gave 5.3 with Pr's 4f shell frozen."], "values": {"band_gap_eV": 4.12, "gap_type": "indirect", "valence_top_at": "Z", "conduction_bottom_at": "near k = (0.27, 0.26, 0.5)", "least_direct_gap_eV": 4.21, "least_direct_gap_at": "near k = (0.27, 0.26, 0.5)"}, "structure": {"cell": {"a": 6.822, "c": 5.936}, "sites": [["Ba", "2a", 0, 0, 0], ["Pr", "4h", 0.1724, 0.6724, 0.5], ["Pd", "2d", 0, 0.5, 0], ["O", "2b", 0, 0, 0.5], ["O", "8k", 0.3596, 0.8596, 0.2481]], "relaxed_in": "r²SCAN", "starting_structure": "a measured one from the Crystallography Open Database"}, "ground_state": {"method": "r²SCAN", "program": "our DFT code", "energy_above_hull_meV_per_atom": 0, "band_gap_eV": 2.72, "magnetic_order_without_4f_moments": "none"}, "run_times": {"this_property": ["Our DFT code, HSE06 single point with band energies (18 atoms, 36 k-points, bands at 5 k-points): 2.8 min on 16 vCPUs (Intel Xeon)."]}}